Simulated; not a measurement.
{"formula": "La2Pd3Sn4Ge", "space_group": "P-4m2", "property": "Mössbauer parameters", "of": {"nucleus": "119Sn"}, "method": {"name": "r²SCAN", "program": "dft", "known_error": "In our tests its isomer shifts missed 27 measured ones by 0.12 mm/s on average, and its splittings were typically a quarter off, and too large for tin(II)."}, "notes": ["The parameters are for atoms at rest. Velocities are for the γ ray of 23.87 keV. The splitting has the sign of eQVzz, for the excited level's tabulated quadrupole moment Q of −132 mb (Stone, IAEA, INDC(NDS)-0833, 2021). A site's number counts its element's sites in the structure's order.", "The isomer shift is against CaSnO₃ or SnO₂, from the density at the nucleus by a straight line that is fitted to the measured shifts of 27 sites. How well it ranks similar crystals hasn't been tested.", "Spin–orbit coupling is left out, which can move the gradients at and beside Sn. In our tests it moved some heavy elements' by next to nothing, and Bi's in Bi₂Se₃ by over half."], "structure": {"cell": {"a": 4.669, "c": 10.643}, "sites": [["La", "2g", 0, 0.5, 0.2462], ["Pd", "1a", 0, 0, 0], ["Pd", "2g", 0, 0.5, 0.6248], ["Sn", "1c", 0.5, 0.5, 0.5], ["Sn", "1d", 0, 0, 0.5], ["Sn", "2g", 0, 0.5, 0.8675], ["Ge", "1b", 0.5, 0.5, 0]], "relaxed_in": "r²SCAN", "starting_structure": "a calculated one from the Alexandria database"}, "values": {"sites": {"Sn1": {"isomer_shift_mm_per_s": 1.78, "quadrupole_splitting_mm_per_s": 1.14, "Vzz_1e21_V_per_m2": -13.8, "asymmetry": 0, "Vzz_axis": "along c"}, "Sn2": {"isomer_shift_mm_per_s": 1.81, "quadrupole_splitting_mm_per_s": 1.26, "Vzz_1e21_V_per_m2": -15.3, "asymmetry": 0, "Vzz_axis": "along c"}, "Sn3": {"isomer_shift_mm_per_s": 1.9, "quadrupole_splitting_mm_per_s": -1.41, "Vzz_1e21_V_per_m2": 16.9, "asymmetry": 0.23, "Vzz_axis": "at right angles to c"}}, "mean_isomer_shift_mm_per_s": 1.85}, "ground_state": {"method": "r²SCAN", "program": "dft", "energy_above_hull_meV_per_atom": 63, "magnetic_order": "none"}, "notes_on_the_results": {"notes": ["By Löwdin's projections, Sn1's valence shell holds 1.38 s and 2.80 p electrons, of which the p orbital along the axis of Vzz holds 1.08 electrons, and the two across it 0.86 each on average; Sn2's valence shell holds 1.39 s and 2.78 p electrons, of which the p orbital along the axis of Vzz holds 1.08 electrons, and the two across it 0.85 each on average; Sn3's valence shell holds 1.36 s and 2.76 p electrons, of which the p orbital along the axis of Vzz holds 0.77 electrons, and the two across it 1.00 each on average. These counts move charge from anions to cations, so they compare only between sites with like neighbours, and to about 0.03 electron. In our tests such counts followed large changes of a gradient, but not always those of about 10%. In a few test crystals an s electron was worth about +3.6 mm/s of shift, and a p electron −0.4."]}, "run_times": {"this_property": ["r²SCAN single point with electric field gradients (10 atoms, 1,690 k-points): 32 s on 16 vCPUs (AMD EPYC).", "r²SCAN single point with electric field gradients (10 atoms, 784 k-points): 66 s on 4 vCPUs (AMD EPYC).", "r²SCAN single point (10 atoms, 384 k-points): 50 s on 4 vCPUs (AMD EPYC).", "Together these used 16 vCPU-minutes."]}}